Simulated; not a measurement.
{"formula": "Fe5Ir6Ga", "space_group": "Cmmm", "property": "magnetic ground state among collinear orders", "method": {"name": "r²SCAN", "program": "dft", "known_error": "On metals of V to Ni other than oxides and halides in our tests, it told rightly whether a magnet has a net moment or is an antiferromagnet in 82 of 96, made strong magnets' net moments 14% too large on average, and gave moments to 13 of 22 that have no magnetic order. Its competing phases and elements may have used any of our builds. Put on one zero, their energies agreed within 0.13 meV per atom in nine of ten, but about one magnetic run in fifty ended in another state."}, "notes": ["The moments are spins alone, and a site's is that within a sphere whose radius is about 0.4 of its atom's shortest bond.", "A label such as Fe1 counts that element's sites, in the structure's order.", "The values with spin–orbit coupling rest on a further run, with no atom moved and the spins started along c. All the others leave it out.", "r²SCAN puts the magnetic metals Cr, Fe and Co too low in energy beside many of their compounds, so one that has been made can seem unstable, most of all where that element is among its competing phases.", "Plain r²SCAN's moments in the antiferromagnetic metals that we tested were about right where the measured ones are large, but 1 to 2 μB too high where those are about 2 μB or less. Plain r²SCAN also gives moments, small or large, to many metals that have no magnetic order."], "caution": "Some of these results are doubtful; see the notes after them.", "values": {"magnetic_order": "antiferromagnetic", "kind_of_order_is_decided_in_this_method": true, "net_moment_μB_per_formula_unit": 0.0, "site_moments_μB": {"Fe1": [3.41, -3.41], "Fe2": [3.37, -3.37], "Fe3": [3.36, -3.36], "Ir1": [0.23, -0.23], "Ir2": [0.13, -0.13]}, "with_spin_orbit": {"sizes_of_spin_moments_μB": {"Fe": 3.35, "Ir": 0.15}}, "without_it_on_the_same_k_points": {"sizes_of_spin_moments_μB": {"Fe": 3.37, "Ir": {"from": 0.13, "to": 0.23}}}, "list_of_orders": [{"order": "the ground state's order (spins opposed in all of the Fe2–Fe2 pairs at 2.99 Å, all of the Fe3–Fe3 pairs at 3.00 Å, all of the Fe2–Fe3 pairs at 3.01 Å and all of the Fe1–Fe2 pairs at 3.02 Å)", "energy_meV_per_magnetic_atom": -89}, {"order": "spins opposed in none of the Fe2–Fe2 pairs at 2.99 Å, none of the Fe3–Fe3 pairs at 3.00 Å, all of the Fe2–Fe3 pairs at 3.01 Å and none of the Fe1–Fe2 pairs at 3.02 Å", "energy_meV_per_magnetic_atom": -33}, {"order": "spins opposed in half of the Fe2–Fe2 pairs at 2.99 Å, half of the Fe3–Fe3 pairs at 3.00 Å, none of the Fe2–Fe3 pairs at 3.01 Å and half of the Fe1–Fe2 pairs at 3.02 Å", "energy_meV_per_magnetic_atom": -30}, {"order": "parallel spins", "energy_meV_per_magnetic_atom": 0}]}, "structure": {"cell": {"a": 4.235, "b": 12.704, "c": 6.009}, "sites": [["Fe", "2a", 0, 0, 0], ["Fe", "4i", 0, 0.334, 0], ["Fe", "4j", 0, 0.3309, 0.5], ["Ir", "4l", 0, 0.5, 0.2508], ["Ir", "8n", 0, 0.1662, 0.2495], ["Ga", "2d", 0, 0, 0.5]], "relaxed_in": "r²SCAN", "starting_structure": "a calculated one from the Alexandria database"}, "ground_state": {"method": "r²SCAN", "program": "dft", "energy_above_hull_meV_per_atom": 3}, "notes_on_the_results": {"notes": ["By their coarse meshes of k-points, the list's energies can be several meV off.", "The crystal's relaxation moved far from the starting structure.", "The crystal's relaxation began in space group P2/m with 12 atoms in the primitive cell, and ended within 0.03 Å of the higher symmetry of space group Cmmm.", "Spins are opposed in all of the Fe3–Fe3 pairs at 2.95 Å and in all of the Fe1–Fe2 pairs at 2.99 Å. The spins form alternating (101) layers, 1.7 Å apart.", "This is the lowest state found from 38 collinear starts. The list's distances and energies, per Fe, are from rougher runs with fewer k-points, on the structure relaxed from parallel spins. With the two compared states relaxed and with the full k-points, this state lies 94 meV per Fe below parallel spins. The list leaves out further states, from −1.1 up."]}}